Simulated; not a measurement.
{"material": "Hf0.5Zr0.5O2 with S on 1.56% of the anion sites, stress-free", "wanted": "its permittivity, stiffness and piezoelectric constants", "series": ["Fluorite oxides with 1 S on anion sites, in a cell of 32 formula units, stress-free: the host changes", "Hf0.5Zr0.5O2 with n S on anion sites, in a cell of 32 formula units, stress-free: the number n changes"], "method": "Plane-wave PAW DFT in our DFT code, at 0 K, in a neutral periodic cell of 32 formula units, Hf16Zr16O63S, with a smooth cutoff centred at 570 eV (510 in HSE06). Structures were searched with the learned potential PET-MAD, and relaxed on the forces of r²SCAN+rVV10. The cations are in one fixed quasi-random arrangement. Vacancies and guest anions are on the lowest sites that a search of each stress-free phase found. The search for the tetragonal phase leans against forms in which Hf and Zr lose their eighth bond, so such a form can lie lower. The cell's edges are relaxed and its angles held, but for the monoclinic one. Values in r²SCAN, PBEsol, LDA and HSE06 are each relaxed again in that functional, on its own lattice. Gaps are between the last filled and the first empty level on four k-points that include Γ, after a search for lower electronic states. Optical permittivities and Born charges are by perturbation theory, on k-points that our DFT code refines. The ions' harmonic response, the stiffness and the Berry phases are by finite differences on the k-point (¼, ¼, ¼), and in HSE06 on those four points.", "definitions": "Permittivities are relative and at fixed strain, stiffnesses are at fixed field, and piezoelectric constants are the proper ones. All are those of one domain, with no part from moving walls, hopping defects or a change of phase. Axes 1, 2 and 3 are x, y and z, which lie along or near each cell's a, b and c. In the polar phase a is the long axis, and c points along the polarisation as counted from the fluorite structure. The tetragonal phase has a cell like the fluorite's, and its fourfold axis is that of its largest shift, which is usually a. d33f is along c, with the plane across it clamped. A mean is a third of the trace. The effective polar frequency is that at which one vibration with all the Born charges' strength would give the ions' part of the permittivity. The shifts are means along axis 3, for a field or a strain along it, and linearity is tested only there. Coordinations are Hoppe's effective ones.", "known_errors": ["Mean errors of r²SCAN+rVV10 against measurements at room temperature, with marks that were set beforehand: monoclinic and polar fluorites' static permittivity, 17% on 4 values (mark 25%); bulk yttria-stabilised zirconia's static permittivity, 21% on 4 values (mark 20%) and 44% on 1 change with doping, which misses; doped tetragonal and cubic films' static permittivity, 41% on 6 values (mark 25%), which misses; yttria-stabilised zirconia's optical permittivity, 9% on 1 value (mark 10%).", "For HfO2 and its alloys alone, the sizes were off by these amounts: static permittivity −31 to +145% (8 values).", "For ZrO2 and its alloys alone, the sizes were off by these amounts: static permittivity −11 to +27% (6 values); optical permittivity +9% (1 value).", "Laboratories differ by up to about half on these permittivities. Stiffnesses, piezoelectric constants, strained films and uncompensated vacancies weren't checked against measurements.", "Against denser k-meshes, in one or two doped cells, the semilocal permittivities, stiffnesses and e33 moved by 0.2% at most, and the shears' e by under 2%, but the one k-point splits tetragonal HfO2's two equal principal values by up to 6%.", "In 16 polar cells VASP, along our DFT code's patterns of shifts, differed on average by 2.9% in the ions' part of ε33, 3.7% in e33 and 0.6% in C33.", "In 3 doped hafnias, the standard deviation between two or three quasi-random arrangements was 0 to 2% in the monoclinic phase's mean static permittivity, 1 to 5% in the polar one's, 18 to 39% in the tetragonal one's and 7 to 43% in e33.", "In 5 doped zirconias, the standard deviation between two or three quasi-random arrangements was 0 to 1% in the monoclinic phase's mean static permittivity, 1 to 10% in the polar one's, 2 to 7% in the tetragonal one's and 3 to 32% in e33."], "doubts": ["Some of these results are doubtful; see the notes after them."], "phases": {"polar orthorhombic (Pca2₁)": {"mean_static_permittivity": {"r²SCAN+rVV10": 23.4, "r²SCAN": 24.2, "PBEsol": 24.7, "LDA": 23.1, "HSE06": 23.3}, "static_permittivity_11_22_33": {"r²SCAN+rVV10": [20.6, 25.3, 24.2], "r²SCAN": [21.2, 26.4, 25.1], "PBEsol": [21.8, 27.3, 24.9], "LDA": [20.6, 25.5, 23.2], "HSE06": [20.3, 25.2, 24.3]}, "mean_optical_permittivity": {"r²SCAN+rVV10": 5.0, "r²SCAN": 4.98, "PBEsol": 5.45, "LDA": 5.45, "HSE06": 4.64}, "e33_C_per_m2": {"r²SCAN+rVV10": -1.58, "r²SCAN": -1.45, "PBEsol": -1.48, "LDA": -1.65, "HSE06": -1.46}, "e31_C_per_m2": {"r²SCAN+rVV10": -1.58, "r²SCAN": -1.87, "PBEsol": -1.51, "LDA": -1.21, "HSE06": -1.93}, "e32_C_per_m2": {"r²SCAN+rVV10": -1.67, "r²SCAN": -1.7, "PBEsol": -1.59, "LDA": -1.51, "HSE06": -1.64}, "e15_C_per_m2": {"r²SCAN+rVV10": -0.25, "r²SCAN": -0.3, "PBEsol": -0.24, "LDA": -0.18, "HSE06": -0.32}, "e24_C_per_m2": {"r²SCAN+rVV10": 0.71, "r²SCAN": 0.71, "PBEsol": 0.76, "LDA": 0.76, "HSE06": 0.62}, "d33_pm_per_V": {"r²SCAN+rVV10": -2.7, "r²SCAN": -2.1, "PBEsol": -2.6, "LDA": -3.3, "HSE06": -2.1}, "d31_pm_per_V": {"r²SCAN+rVV10": -2.3, "r²SCAN": -3.6, "PBEsol": -2.3, "LDA": -1.0, "HSE06": -4.0}, "d32_pm_per_V": {"r²SCAN+rVV10": -2.5, "r²SCAN": -2.4, "PBEsol": -2.5, "LDA": -2.3, "HSE06": -2.1}, "d15_pm_per_V": {"r²SCAN+rVV10": -2.6, "r²SCAN": -3.5, "PBEsol": -2.8, "LDA": -1.8, "HSE06": -3.7}, "d24_pm_per_V": {"r²SCAN+rVV10": 7.9, "r²SCAN": 8.1, "PBEsol": 9.1, "LDA": 8.6, "HSE06": 6.9}, "d33f_pm_per_V": {"r²SCAN+rVV10": -4.24, "r²SCAN": -3.87, "PBEsol": -4.14, "LDA": -4.45, "HSE06": -3.78}, "C11_C22_C33_GPa": {"r²SCAN+rVV10": [387, 389, 372], "r²SCAN": [363, 387, 376], "PBEsol": [372, 373, 359], "LDA": [407, 391, 370], "HSE06": [360, 397, 385]}, "C23_C13_C12_GPa": {"r²SCAN+rVV10": [128, 111, 154], "r²SCAN": [126, 103, 142], "PBEsol": [126, 112, 151], "LDA": [135, 128, 172], "HSE06": [128, 99, 140]}, "C44_C55_C66_GPa": {"r²SCAN+rVV10": [89, 94, 130], "r²SCAN": [88, 87, 125], "PBEsol": [83, 88, 123], "LDA": [88, 97, 133], "HSE06": [91, 86, 125]}, "Hill_bulk_and_shear_moduli_GPa": {"r²SCAN+rVV10": [215, 111], "r²SCAN": [207, 108], "PBEsol": [209, 105], "LDA": [226, 111], "HSE06": [208, 110]}, "gap_eV": {"r²SCAN+rVV10": 3.76, "r²SCAN": 3.76, "PBEsol": 3.27, "LDA": 3.23, "HSE06": 4.71}, "lattice_constants_A": {"r²SCAN+rVV10": [5.267, 5.059, 5.07], "r²SCAN": [5.283, 5.07, 5.087], "PBEsol": [5.258, 5.053, 5.062], "LDA": [5.214, 5.016, 5.019], "HSE06": [5.272, 5.065, 5.081]}, "what_explains_them_in_r²SCAN+rVV10": {"volume_per_cation_site_A3": 33.77, "density_g_per_cm3": 8.229, "by_element": {"Hf": {"coordination": 6.7, "bond_A": 2.136, "bader_charge_e": 2.72, "mean_born_charge_e": 5.24, "shift_against_O_pm_per_MV_per_cm": 0.73, "shift_against_O_pm_per_percent_of_strain": -1.06}, "Zr": {"coordination": 6.7, "bond_A": 2.152, "bader_charge_e": 2.69, "mean_born_charge_e": 5.34, "shift_against_O_pm_per_MV_per_cm": 0.81, "shift_against_O_pm_per_percent_of_strain": -1.15}, "O": {"coordination": 3.4, "bond_A": 2.141, "bader_charge_e": -1.35, "mean_born_charge_e": -2.66}, "S": {"coordination": 3.3, "bond_A": 2.44, "bader_charge_e": -1.14, "mean_born_charge_e": -1.87, "shift_against_O_pm_per_MV_per_cm": -0.43, "shift_against_O_pm_per_percent_of_strain": 1.5}}, "largest_shear_stress_that_the_held_shape_leaves_GPa": 1.4, "anions'_mean_polar_shift_A": 0.303, "vacancies'_and_guest_anions'_sites": [{"what": "S", "bonded_sites": ["Hf", "Hf", "Zr"]}], "effective_polar_frequency_per_cm": 305, "ions'_part_of_the_permittivity_33": {"linear": 19.3, "between fields of ±1 MV/cm": 19.3}, "with_the_ions_clamped": {"e33_C_per_m2": 0.62, "C33_GPa": 426}, "ions'_part_of_e33_C_per_m2": {"linear": -2.19, "between strains of ±0.5%": -2.2}}}, "tetragonal (P4₂/nmc)": {"mean_static_permittivity": {"r²SCAN+rVV10": 69.9, "PBEsol": 43.0, "LDA": 72.1, "HSE06": 30.1}, "static_permittivity's_principal_values": {"r²SCAN+rVV10": [18.2, 85.7, 105.7], "PBEsol": [20.7, 50.7, 57.4], "LDA": [19.6, 62.7, 134.0], "HSE06": [17.3, 31.8, 41.3]}, "mean_optical_permittivity": {"r²SCAN+rVV10": 4.97, "PBEsol": 5.4, "LDA": 5.45, "HSE06": 4.56}, "Hill_bulk_and_shear_moduli_GPa": {"r²SCAN+rVV10": [185, 47]}, "gap_eV": {"r²SCAN+rVV10": 4.07, "PBEsol": 3.43, "LDA": 3.48, "HSE06": 4.93}, "lattice_constants_A": {"r²SCAN+rVV10": [5.241, 5.093, 5.095], "PBEsol": [5.224, 5.086, 5.09], "LDA": [5.157, 5.047, 5.049], "HSE06": [5.281, 5.125, 5.108]}, "share_of_Hf_and_Zr_with_eight_bonds_of_those_that_vacancies_allow": {"r²SCAN+rVV10": 0.81, "PBEsol": 0.53, "LDA": 0.81, "HSE06": 0.41}, "no_value": {"r²SCAN": "It relaxed to a structure nearer to the polar phase. It ended 0.09 Å rms from the pure polar phase, with 0 atoms over 0.7 Å from its sites, and 2% of the way to the antipolar phase."}, "what_explains_them_in_r²SCAN+rVV10": {"volume_per_cation_site_A3": 34.0, "density_g_per_cm3": 8.173, "by_element": {"Hf": {"coordination": 6.4, "bond_A": 2.131, "bader_charge_e": 2.73, "mean_born_charge_e": 5.31, "shift_against_O_pm_per_MV_per_cm": 14.39}, "Zr": {"coordination": 6.2, "bond_A": 2.14, "bader_charge_e": 2.68, "mean_born_charge_e": 5.37, "shift_against_O_pm_per_MV_per_cm": 15.26}, "O": {"coordination": 3.2, "bond_A": 2.136, "bader_charge_e": -1.36, "mean_born_charge_e": -2.68}, "S": {"coordination": 3.9, "bond_A": 2.496, "bader_charge_e": -1.17, "mean_born_charge_e": -1.99, "shift_against_O_pm_per_MV_per_cm": -22.5}}, "largest_shear_stress_that_the_held_shape_leaves_GPa": 0.9, "anions'_mean_tetragonal_shift_along_a_b_c_A": [0.3, 0.02, 0.01], "vacancies'_and_guest_anions'_sites": [{"what": "S", "bonded_sites": ["Hf", "Hf", "Zr", "Zr"]}], "effective_polar_frequency_per_cm": 162, "ions'_part_of_the_permittivity_33": {"linear": 94.5, "between fields of ±1 MV/cm": 336.0}}}, "monoclinic (P2₁/c)": {"mean_static_permittivity": {"r²SCAN+rVV10": 19.2, "r²SCAN": 19.7, "PBEsol": 20.2, "LDA": 19.2, "HSE06": 18.8}, "static_permittivity's_principal_values": {"r²SCAN+rVV10": [15.8, 20.0, 21.9], "r²SCAN": [16.2, 20.5, 22.4], "PBEsol": [16.5, 21.0, 23.2], "LDA": [15.6, 19.8, 22.0], "HSE06": [15.8, 19.5, 21.3]}, "mean_optical_permittivity": {"r²SCAN+rVV10": 4.86, "r²SCAN": 4.82, "PBEsol": 5.27, "LDA": 5.29, "HSE06": 4.5}, "Hill_bulk_and_shear_moduli_GPa": {"r²SCAN+rVV10": [179, 100]}, "gap_eV": {"r²SCAN+rVV10": 3.6, "r²SCAN": 3.59, "PBEsol": 3.04, "LDA": 2.99, "HSE06": 4.51}, "lattice_constants_A": {"r²SCAN+rVV10": [5.243, 5.115, 5.242], "r²SCAN": [5.282, 5.14, 5.24], "PBEsol": [5.251, 5.115, 5.23], "LDA": [5.196, 5.07, 5.196], "HSE06": [5.281, 5.143, 5.226]}, "what_explains_them_in_r²SCAN+rVV10": {"angles_deg": [90.0, 90.0, 98.9], "volume_per_cation_site_A3": 34.71, "density_g_per_cm3": 8.006, "by_element": {"Hf": {"coordination": 6.7, "bond_A": 2.132, "bader_charge_e": 2.71, "mean_born_charge_e": 5.18, "shift_against_O_pm_per_MV_per_cm": 0.52}, "Zr": {"coordination": 6.7, "bond_A": 2.147, "bader_charge_e": 2.68, "mean_born_charge_e": 5.28, "shift_against_O_pm_per_MV_per_cm": 0.56}, "O": {"coordination": 3.4, "bond_A": 2.138, "bader_charge_e": -1.35, "mean_born_charge_e": -2.63}, "S": {"coordination": 3.3, "bond_A": 2.469, "bader_charge_e": -1.16, "mean_born_charge_e": -1.92, "shift_against_O_pm_per_MV_per_cm": 0.11}}, "largest_shear_stress_that_the_held_shape_leaves_GPa": 1.0, "vacancies'_and_guest_anions'_sites": [{"what": "S", "bonded_sites": ["Hf", "Hf", "Zr"]}], "effective_polar_frequency_per_cm": 340, "ions'_part_of_the_permittivity_33": {"linear": 15.1, "between fields of ±1 MV/cm": 15.1}}}}, "changes": {"from": "Hf0.5Zr0.5O2, stress-free", "the polar phase's mean static permittivity": {"r²SCAN+rVV10": 0.5, "r²SCAN": 0.6, "PBEsol": 0.5, "LDA": 0.4, "HSE06": 0.6, "methods_agree_on_the_sign": "yes"}, "the polar phase's e33, in C/m²": {"r²SCAN+rVV10": -0.06, "r²SCAN": -0.08, "PBEsol": -0.04, "LDA": -0.04, "HSE06": -0.11, "methods_agree_on_the_sign": "yes"}, "the polar phase's d33 with its plane clamped, in pm/V": {"r²SCAN+rVV10": -0.36, "r²SCAN": -0.39, "PBEsol": -0.32, "LDA": -0.29, "HSE06": -0.46, "methods_agree_on_the_sign": "yes"}, "the tetragonal phase's mean static permittivity": {"r²SCAN+rVV10": 9.7, "PBEsol": -20.4, "LDA": 25.9, "HSE06": -32.8, "methods_agree_on_the_sign": "no"}, "the monoclinic phase's mean static permittivity": {"r²SCAN+rVV10": 0.7, "r²SCAN": 0.9, "PBEsol": 0.8, "LDA": 0.7, "HSE06": 0.7, "methods_agree_on_the_sign": "yes"}}, "r²SCAN+rVV10_structure_of_the_polar_phase": {"cell_A": [[10.534, 0.0, 0.0], [0.0, 10.118, 0.0], [0.0, 0.0, 10.14]], "fractional_positions": {"Hf": "0.9842 0.9957 0.9933; 0.9847 0.9922 0.5013; 0.0275 0.7892 0.2412; 0.9864 0.4818 0.5140; 0.0176 0.2598 0.7562; 0.7373 0.7547 0.4974; 0.7324 0.2558 0.5016; 0.5170 0.7567 0.7473; 0.5168 0.7580 0.2488; 0.4810 0.4910 0.9985; 0.4832 0.4906 0.5001; 0.5159 0.2585 0.7492; 0.2720 0.9946 0.2507; 0.2362 0.7594 0.9961; 0.2358 0.7577 0.4983; 0.2326 0.2600 0.0023", "Zr": "0.0168 0.7562 0.7490; 0.9820 0.4953 0.0091; 0.0143 0.2610 0.2525; 0.7654 0.9897 0.7476; 0.7660 0.9921 0.2489; 0.7343 0.7568 0.9972; 0.7659 0.4897 0.7530; 0.7477 0.4805 0.2472; 0.7339 0.2559 0.9980; 0.4845 0.9902 0.9981; 0.4870 0.9869 0.5013; 0.5103 0.2559 0.2483; 0.2650 0.9915 0.7485; 0.2663 0.4916 0.7518; 0.2646 0.4953 0.2521; 0.2355 0.2559 0.5011", "O": "0.8665 0.8557 0.8719; 0.8850 0.8537 0.6215; 0.8720 0.8544 0.3722; 0.8870 0.8596 0.1202; 0.9365 0.5866 0.8162; 0.8200 0.5869 0.5679; 0.8055 0.5811 0.0544; 0.8691 0.3545 0.8772; 0.8820 0.3483 0.6303; 0.8628 0.3515 0.3809; 0.8745 0.3463 0.1260; 0.9337 0.0896 0.8163; 0.8160 0.0864 0.5645; 0.9370 0.0875 0.3171; 0.8147 0.0859 0.0637; 0.6155 0.8924 0.8723; 0.6356 0.8893 0.6229; 0.6201 0.8909 0.3739; 0.6345 0.8907 0.1244; 0.6839 0.6611 0.8146; 0.5687 0.6580 0.5671; 0.6846 0.6569 0.3189; 0.5642 0.6579 0.0696; 0.6151 0.3935 0.8735; 0.6334 0.3934 0.6236; 0.6116 0.3885 0.3754; 0.6244 0.3902 0.1200; 0.6838 0.1599 0.8150; 0.5659 0.1580 0.5704; 0.6841 0.1599 0.3183; 0.5666 0.1565 0.0692; 0.3671 0.8552 0.8722; 0.3843 0.8514 0.6237; 0.3713 0.8545 0.3744; 0.3844 0.8554 0.1242; 0.4358 0.5888 0.8179; 0.3174 0.5878 0.5652; 0.4373 0.5876 0.3176; 0.3145 0.5895 0.0655; 0.3665 0.3541 0.8753; 0.3845 0.3546 0.6250; 0.3658 0.3562 0.3750; 0.3802 0.3575 0.1245; 0.4338 0.0898 0.8170; 0.3170 0.0853 0.5668; 0.4361 0.0873 0.3206; 0.3192 0.0935 0.0716; 0.1167 0.8957 0.8721; 0.1337 0.8916 0.6218; 0.1245 0.9057 0.3757; 0.1396 0.9051 0.1193; 0.1890 0.6633 0.8146; 0.0705 0.6549 0.5674; 0.1943 0.6746 0.3118; 0.0664 0.6739 0.0538; 0.1169 0.3964 0.8802; 0.1331 0.3905 0.6314; 0.1193 0.3896 0.3846; 0.1334 0.3937 0.1283; 0.1842 0.1607 0.8216; 0.0668 0.1582 0.5727; 0.1863 0.1620 0.3157; 0.0642 0.1631 0.0656", "S": "0.9557 0.5737 0.2876"}}, "notes_on_the_results": {"doubts": ["In PBEsol and HSE06 the tetragonal cell has distorted with the cell's own period, and only 41 to 53% of the Hf and Zr that could have eight bonds keep them. That can halve its permittivity. The other methods are in a less distorted form.", "The tetragonal phase's ions don't respond linearly to fields of ±1 MV/cm in r²SCAN+rVV10, so its linear values may hold only for much smaller ones.", "The methods disagree widely on the tetragonal phase's mean static permittivity: from 30.1 to 72.1.", "The tetragonal phase's atoms moved further after its cell was relaxed, which leaves a stress of 0.9 GPa in PBEsol."]}, "run_times": ["one phase's search with PET-MAD, and its r²SCAN+rVV10 relaxations in our DFT code, 6 runs (96 atoms): 413 to 2,884 s each on 8 vCPUs (AMD EPYC, Intel Xeon).", "r²SCAN+rVV10 relaxations and responses to fields and strains, for 3 phases, in our DFT code (96 atoms): 5,807 s on 16 vCPUs (Intel Xeon).", "the phases relaxed again in r²SCAN, in our DFT code, with steps from PET-MAD (96 atoms): 679 s on 8 vCPUs (Intel Xeon).", "r²SCAN relaxations and responses to fields and strains, for 2 phases, in our DFT code (96 atoms): 2,912 s on 16 vCPUs (Intel Xeon).", "the phases relaxed again in PBEsol, in our DFT code, with steps from PET-MAD (96 atoms): 233 s on 8 vCPUs (Intel Xeon).", "PBEsol relaxations and responses to fields and strains, for 3 phases, in our DFT code (96 atoms): 1,316 s on 16 vCPUs (Intel Xeon).", "the phases relaxed again in LDA, in our DFT code, with steps from PET-MAD (96 atoms): 205 s on 8 vCPUs (Intel Xeon).", "LDA relaxations and responses to fields and strains, for 3 phases, in our DFT code (96 atoms): 2,440 s on 16 vCPUs (Intel Xeon Platinum 8488C).", "HSE06 relaxations and responses to fields and strains, for 3 phases, in our DFT code (96 atoms): 466 s on one H100."]}